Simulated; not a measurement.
{"formula": "Hf2NbN3", "space_group": "C2/m", "property": "electric field gradients and quadrupole couplings", "method": {"name": "r²SCAN", "program": "dft", "known_error": "In our tests on 74 crystals, 83 quadrupole couplings of various elements lay typically 10% from the measured ones, and within 25% four times in five, though small ones can be far off."}, "notes": ["The gradients are for atoms at rest. Vzz is the tensor's principal value of largest size. A coupling is the size of eQVzz/h, for the isotope's tabulated quadrupole moment Q (Stone, IAEA, INDC(NDS)-0833, 2021). A site's number counts its element's sites in the structure's order.", "Spin–orbit coupling is left out, which can move the gradients at and beside Hf. In our tests it moved some heavy elements' by next to nothing, and Bi's in Bi₂Se₃ by over half."], "caution": "Some of these results are doubtful; see the notes after them.", "structure": {"cell": {"a": 5.524, "b": 9.51, "c": 5.49, "beta": 109.35}, "sites": [["Hf", "2a", 0, 0, 0], ["Hf", "2d", 0, 0.5, 0.5], ["Hf", "4g", 0, 0.3296, 0], ["Nb", "4h", 0, 0.1617, 0.5], ["N", "4i", 0.2609, 0, 0.7617], ["N", "8j", 0.248, 0.3352, 0.755]], "relaxed_in": "r²SCAN", "starting_structure": "a calculated one from the Alexandria database"}, "values": {"sites": {"Hf1": {"Vzz_1e21_V_per_m2": 3.1, "asymmetry": 0.67, "isotope": "177Hf", "quadrupole_coupling_size_MHz": 252, "highest_NQR_line_MHz": 51.5}, "Hf2": {"Vzz_1e21_V_per_m2": -3.11, "asymmetry": 0.06, "isotope": "177Hf", "quadrupole_coupling_size_MHz": 253, "highest_NQR_line_MHz": 54.2}, "Hf3": {"Vzz_1e21_V_per_m2": 3.08, "asymmetry": 0.25, "isotope": "177Hf", "quadrupole_coupling_size_MHz": 251, "highest_NQR_line_MHz": 53.5}, "Nb": {"Vzz_1e21_V_per_m2": -0.62, "asymmetry": 0.64, "Vzz_axis": "at 59° to its shortest bond (to N)", "isotope": "93Nb", "quadrupole_coupling_size_MHz": 4.83, "highest_NQR_line_MHz": 0.778}, "N1": {"Vzz_1e21_V_per_m2": -0.7, "asymmetry": 0.65, "isotope": "14N", "quadrupole_coupling_size_MHz": 0.346, "highest_NQR_line_MHz": 0.315}, "N2": {"Vzz_1e21_V_per_m2": -0.79, "asymmetry": 0.45, "isotope": "14N", "quadrupole_coupling_size_MHz": 0.393, "highest_NQR_line_MHz": 0.339}}}, "ground_state": {"method": "r²SCAN", "program": "dft", "energy_above_hull_meV_per_atom": 73, "magnetic_order": "none"}, "notes_on_the_results": {"notes": ["At Nb, a coarser mesh of k-points changes the gradient by 22%.", "By Löwdin's projections, Nb's d orbitals hold 4.01 electrons, and dxy + dx²−y² − (dxz + dyz)/2 − dz² is −0.02, with z along the axis of Vzz. These counts move charge from anions to cations, so they compare only between sites with like neighbours, and to about 0.03 electron. A positive imbalance makes Vzz more positive, but uneven p orbitals, which aren't counted, often outweigh it.", "At Hf1, Hf2, Hf3, N1 and N2, a coarser mesh of k-points may change the gradient by up to a quarter, or by 0.04 × 10²¹ V/m² where it is small."]}, "run_times": {"this_property": ["r²SCAN single point with electric field gradients, 2 runs (12 atoms): 16 s (9×9×9 k-mesh) and 31 s (1,584 k-points) on 16 vCPUs (AMD EPYC).", "r²SCAN single point (12 atoms, 9×9×9 k-mesh): 20 s on 16 vCPUs (AMD EPYC).", "Together these used 18 vCPU-minutes."]}}